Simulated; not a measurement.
{"formula": "LiTaO3", "space_group": "R3c", "property": "sound speeds, the Debye temperature, and rough estimates of the thermal conductivity", "method": {"name": "Christoffel's equation for sound, starting from the crystal as relaxed in r²SCAN+rVV10", "program": "dft", "run_in": "r²SCAN+rVV10", "by_quantity": ["Debye temperature, longitudinal speed of sound, transverse speed of sound: r²SCAN+rVV10, from the elastic constants"], "in_general": "The elastic constants, from strained cells in the ground state's own method, give the speeds and the Debye temperature. Cahill's model gives the conductivity of a glass, and Slack's formula a rough one for the crystal, with no scattering calculated and the anharmonicity guessed from Poisson's ratio. In our test on 51 measured crystals, with r²SCAN's elastic constants, Slack's was typically off by a factor of 2.6, either way. The ground state's own program gives the stresses. Our own scripts fit the elastic constants to them, and apply the published formulas."}, "structure": {"cell": {"a": 5.116, "c": 13.766}, "sites": [["Li", "6a", 0, 0, 0], ["Ta", "6a", 0, 0, 0.2166], ["O", "18b", 0.0449, 0.3443, 0.2855]], "relaxed_in": "r²SCAN+rVV10", "starting_structure": "a measured one from the Crystallography Open Database"}, "values": {"longitudinal_sound_speed_of_a_polycrystal_in_km/s": 5.94, "shear_sound_speed_of_a_polycrystal_in_km/s": 3.56, "Debye_mean_of_the_sound_speeds_in_km/s": 3.93, "highest_sound_speed_in_any_direction_in_km/s": 6.21, "lowest_sound_speed_in_any_direction_in_km/s": 3.41, "acoustic_impedance_of_a_polycrystal_in_MRayl": 44.8, "Debye_temperature_from_the_elastic_constants_in_K": 537, "least_lattice_thermal_conductivity_at_300_K_by_Cahill's_model_in_W/(m_K)": 1.27, "lattice_thermal_conductivity_at_300_K_by_Slack's_formula_in_W/(m_K)": 19.9}, "notes_on_the_results": {"notes": ["Sound, from the elastic constants by the DFT code's r²SCAN+rVV10: in a polycrystal 5.94 km/s lengthwise and 3.56 in shear, from a bulk modulus of 139 GPa, a shear modulus of 95.4 GPa and a density of 7.53 g/cm³. Its acoustic impedance is 44.8 MRayl.", "The three waves' speeds in km/s are 5.75, 3.76 and 3.44 along a; 6.21, 3.64 and 3.64 along c. Over all directions they range from 3.41 to 6.21.", "Debye temperature: 537 K, from a mean speed of 3.93 km/s, which is over the single crystal's directions and weights the slowest waves most.", "Cahill's model gives 1.27 W/(m K) at 300 K for the conductivity that its lattice would have as a glass, which is roughly the least that it could have.", "Slack's formula gives 20 W/(m K) at 300 K, for 10 atoms in the primitive cell and a Grüneisen parameter of 1.37, which is only guessed from Poisson's ratio, 0.22. No scattering of phonons was calculated."]}, "run_times": {"this_calculation": ["r²SCAN+rVV10 relaxation in a fixed cell for the elastic constants, 4 runs (10 atoms, 6×6×6 k-mesh): from 8 s (5 steps) to 12 s (6 steps) on 16 vCPUs, summing to 37 s.", "r²SCAN+rVV10 relaxation in a fixed cell for the elastic constants (10 atoms, 6×6×6 k-mesh, 4 steps): 14 s on 4 vCPUs (Intel Xeon 6975P-C).", "Together these used 11 vCPU-minutes."]}}